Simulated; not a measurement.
{"formula": "V2O3", "space_group": "P-1", "property": "band gap", "method": {"name": "HSE06, without phonons or spin–orbit coupling", "program": "dft", "known_error": "In our tests on seven magnetic oxides of Ti or V, HSE06's gap was 0.9 to 2.2 eV wider than the measured one."}, "notes": ["Whether the gap is direct is judged in the zone of the magnetic cell, which is twice as large as the crystal's primitive cell and folds its bands.", "Excitations within a partly filled d shell can absorb light far below this gap.", "The remaining notes are on the crystal's structure and ground state.", "r²SCAN+U can choose the wrong magnetic order, or give one to a crystal that really has none.", "With a U, an order of the d orbitals can distort a crystal far more than it really does."], "caution": "The crystal's structure or ground state is in some doubt; see the notes after the results.", "values": {"band_gap_eV": 2.62, "gap_type": "indirect", "least_direct_gap_eV": 2.66, "sizes_of_the_largest_moments_within_atomic_spheres_μB": {"V": 1.45}}, "measured": ["Measured on V2O3 (monoclinic, antiferromagnetic insulator, C2/c): band gap 0.75 eV (single crystal, optical conductivity).", "Measured on V2O3 (C2/c): band gap 0.6 eV (at an unstated temperature).", "Measured on V2O3 (phase not stated): band gap 0.66 eV (low-temperature insulating phase).", "Measured on V2O3 (monoclinic, C2/c): ordered moment 1.2 μB (for V, low-temperature insulating phase).", "Measured on V2O3 (phase not stated): ordered moment 1.2 μB (for V, antiferromagnetic insulating phase).", "Measured on V2O3 (C2/c): ordered moment 1.2 μB (for V, at a low temperature, by neutron diffraction, on a powder and single crystals)."], "structure": {"cell": {"a": 2.959, "b": 5.776, "c": 6.533, "alpha": 105.51, "beta": 91.7, "gamma": 103.98}, "sites": [["V", "2i", 0.1267, 0.28, 0.3242], ["V", "2i", 0.3516, 0.6992, 0.1725], ["O", "2i", 0.1562, 0.3152, 0.0345], ["O", "2i", 0.221, 0.4163, 0.641], ["O", "2i", 0.4702, 0.951, 0.7099]], "relaxed_in": "r²SCAN+U (U = 1 eV on V)", "starting_structure": "a calculated one from the Open Quantum Materials Database"}, "ground_state": {"method": "r²SCAN+U", "program": "dft", "energy_above_hull_meV_per_atom": 29, "band_gap_eV": 1.19, "magnetic_order": "antiferromagnetic"}, "notes_on_the_results": {"notes": ["The remaining notes are on the crystal's structure and ground state.", "The crystal's relaxation began in space group C2/m with 10 atoms in the primitive cell, and didn't keep that symmetry.", "The crystal lies 29 meV per atom above another structure of this formula, a measured one (COD 1532125) in space group C2/c.", "Against the structure on which the magnetic orders were first compared, the lowest one's relaxation strains the crystal by up to 2.9% and shifts atoms by up to 0.06 Å."]}, "run_times": {"this_property": ["HSE06 single point with band energies (20 atoms, 45 k-points, bands at 9 k-points, spin-polarised): 78 s on 16 vCPUs (AMD EPYC)."]}}